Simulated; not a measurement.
{"formula": "CaO2", "space_group": "Pna2_1", "property": "lattice thermal conductivity", "of": {"temperature_K": 300}, "method": {"name": "the phonons' Boltzmann equation with three-phonon, four-phonon and isotope scattering, and wave-like tunnelling between branches, on forces from r²SCAN", "program": "The DFT code, phono3py 4.13 and FourPhonon 1.3, with our own scripts for the force constants", "known_error": "In our test of r²SCAN near 300 K on 44 crystals that are bonded in three dimensions, it lay typically 13% above single crystals' measured values and 50% above polycrystals', and one in ten was off by a factor of 2."}, "notes": ["The conductivity is a mean over directions, for the perfect lattice as it is at 0 K, whether or not that survives to this temperature.", "The force constants were fitted to the forces in 118 randomly displaced supercells, with Born charges found by perturbation theory with r²SCAN.", "The strongest bonds set the cubic forces' share, which says little of a loosely held atom.", "The carriers' medians are weighted by the heat that each mode carries, and that of the free path needn't be the product of the other two. These medians follow whichever modes still carry the heat, so more scattering can raise them.", "Branches are counted from the lowest at each wavevector.", "The phonons' mesh has 637 wavevectors, and a listed mode's share of the heat is that of all its equivalent wavevectors together. The modes nearest Γ also stand for the longer waves that the mesh misses, so their shares, and those of the lowest frequencies, depend on the mesh.", "Tunnelling between branches is in the conductivity, and is left out of the shares of the heat and of the medians.", "The grains' walls are taken to scatter every phonon. The values by axis within one grain have the bulk crystal's tunnelling.", "An element's sites are numbered in the order in which the structure lists them.", "Wavevectors q are in the reciprocal axes of the conventional cell.", "The remaining notes are on the crystal's structure and ground state.", "The gap in r²SCAN is typically 20 to 30% too narrow, by our tests."], "values": {"conductivity_W_per_m_K": 7.8, "conductivity_by_axis_W_per_m_K": {"a": 8.0, "b": 8.6, "c": 7.0}, "isotopically_pure_conductivity_W_per_m_K": 7.9, "conductivity_in_100_nm_grains_W_per_m_K": 6.0, "conductivity_by_axis_within_one_100_nm_grain_W_per_m_K": {"a": 6.0, "b": 6.6, "c": 5.3}, "frequency_below_which_heat_is_carried_in_100_nm_grains_cm-1": {"50%": 127, "90%": 258}, "percent_of_heat_by_the_lowest_three_branches_in_100_nm_grains": 56, "lattice_thermal_diffusivity_mm2_per_s": 2.9, "isochoric_heat_capacity_MJ_per_m3_K": 2.68, "heat_carriers": {"median_free_path_nm": 15, "median_speed_km_per_s": 3.6, "median_lifetime_ps": 4.0, "percent_of_heat_capacity_that_carries_half_the_heat": 2.0}, "frequency_below_which_heat_is_carried_cm-1": {"50%": 106, "90%": 236}, "percent_of_heat_by_frequency_cm-1": {"0 to 50": 19, "50 to 100": 28, "100 to 150": 21, "150 to 200": 15, "200 to 250": 8, "250 to 300": 4, "over 300": 5}, "percent_of_heat_by_branch": {"1": 23, "2": 20, "3": 22, "4": 5, "5": 4, "6": 3, "7 to 36": 23}, "modes_that_carry_the_most_heat": [{"branch": 3, "at": "q = (0, 1/13, 0)", "equivalent_wavevectors": 2, "frequency_cm-1": 51, "speed_km_per_s": 7.1, "lifetime_ps": 25, "percent_of_heat": 2.7}, {"branch": 3, "at": "q = (1/7, 0, 0)", "equivalent_wavevectors": 2, "frequency_cm-1": 48, "speed_km_per_s": 7.0, "lifetime_ps": 24, "percent_of_heat": 2.3}, {"branch": 1, "at": "q = (1/7, 0, 0)", "equivalent_wavevectors": 2, "frequency_cm-1": 27, "speed_km_per_s": 4.0, "lifetime_ps": 72, "percent_of_heat": 2.2}, {"branch": 2, "at": "q = (0, 0, 1/7)", "equivalent_wavevectors": 2, "frequency_cm-1": 32, "speed_km_per_s": 3.8, "lifetime_ps": 57, "percent_of_heat": 2.1}, {"branch": 3, "at": "q = (1/7, 1/13, 1/7)", "equivalent_wavevectors": 8, "frequency_cm-1": 91, "speed_km_per_s": 6.8, "lifetime_ps": 6.5, "percent_of_heat": 2.0}, {"branch": 3, "at": "q = (1/7, 0, 1/7)", "equivalent_wavevectors": 4, "frequency_cm-1": 75, "speed_km_per_s": 7.0, "lifetime_ps": 10, "percent_of_heat": 1.9}, {"branch": 3, "at": "q = (0, 1/13, 1/7)", "equivalent_wavevectors": 4, "frequency_cm-1": 76, "speed_km_per_s": 6.9, "lifetime_ps": 9.7, "percent_of_heat": 1.8}, {"branch": 1, "at": "q = (0, 1/13, 0)", "equivalent_wavevectors": 2, "frequency_cm-1": 26, "speed_km_per_s": 3.7, "lifetime_ps": 62, "percent_of_heat": 1.8}], "heat_capacity_weighted_anharmonic_linewidth_percent_of_frequency": 1.4, "cubic_forces_at_classical_thermal_displacements_percent_of_harmonic": 24, "four_phonon_percent_of_heat_carrying_phonons_scattering": 8, "tunnelling_percent_of_conductivity": 5}, "structure": {"cell": {"a": 7.035, "b": 3.581, "c": 5.908}, "sites": [["Ca", "4a", 0.1264, 0.1534, 0], ["O", "4a", 0.081, 0.3492, 0.3933], ["O", "4a", 0.1653, 0.1592, 0.5946]], "relaxed_in": "r²SCAN", "starting_structure": "a calculated one from the Open Quantum Materials Database"}, "ground_state": {"method": "r²SCAN", "program": "dft", "energy_above_hull_meV_per_atom": 0, "magnetic_order": "none"}, "notes_on_the_results": {"notes": ["The conductivity would be 10% higher without four-phonon scattering, and unchanged in the relaxation-time approximation.", "Our own correction for the longest sound waves, which phono3py's mesh samples poorly, gives 11% of the conductivity.", "Tunnelling isn't calculated again for the mean values without four-phonon scattering, with one isotope of each element and in grains, but is held at 0.42 W/(m K).", "By the fitted force constants, the lowest optical mode at Γ is 139 cm⁻¹, moving the atoms mostly along a, with 63% of its kinetic energy on Ca and 37% on O (20% on O2 and 17% on O1); and the lowest mode of the waves that double the cell, at q = (1/2, 0, 0), is 93 cm⁻¹, moving the atoms mostly along c, with 58% of its kinetic energy on Ca and 42% on O (21% on O1 and 20% on O2).", "A separate calculation of its harmonic spectrum, by frozen waves, found no imaginary mode at its own wavevectors."]}, "run_times": {"this_property": ["Drawing of randomly displaced supercells: 2 s on 4 vCPUs (Intel Xeon).", "r²SCAN single point, 68 runs: from 11 s (36 atoms, 2×2×2 k-mesh) to 54 s (48 atoms, 2×2×2 k-mesh) on 4 vCPUs (AMD EPYC), summing to 25 min.", "r²SCAN single point, 54 runs: from 8 s (36 atoms, 18 k-points) to 21 s (60 atoms, 2×2×2 k-mesh) on 16 vCPUs, summing to 9.9 min.", "r²SCAN DFPT permittivity and Born charges with their ground state (12 atoms, 60 k-points, further k-points of its own for the field's response): 9 s on 16 vCPUs (AMD EPYC).", "phono3py and FourPhonon, phonon Boltzmann transport with three-phonon scattering and randomly sampled four-phonon processes, after a fit of force constants to given forces (12 atoms, 637 three-phonon q-points): 2.9 min on 16 vCPUs (AMD EPYC).", "Together these used 5.1 vCPU-hours."]}}